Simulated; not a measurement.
{"formula": "Na5SrTaP4", "space_group": "Cc", "property": "orbital make-up of the electronic states", "method": {"name": "r²SCAN, with Löwdin's projections of the states", "program": "our DFT code", "known_error": "In our tests on 61 crystals, our DFT code and VASP agreed within 0.05 eV on a centre and 1 point on a share nine times in ten, but another choice of orbitals often changes a share by 10 to 60% of itself, and typically moves a centre by 0.1 eV, or by 0.3 for an early metal's d and 0.7 for a metal's p."}, "notes": ["Our DFT code projects the states on free atoms' orbitals, made orthogonal by Löwdin's method, and our own script averages over energy, so counts and shares are approximate.", "A shell's centre is the mean energy of the middle 80% of its filled states, over all its element's atoms, and its marks are the means around their 10% and 90% points. Its count includes its share of the bonds, so a formally empty shell has one too.", "Energies are from the valence-band top, and states are counted down to −17 eV. A shell may have gaps between its marks, so its centre is a mean and needn't be a level. Weight in a distant band can pull a mark far out, and the centre too.", "The shares of the highest filled and the lowest empty state are means over any states that are degenerate with them. Those within 0.3 eV can differ, since a flatter band nearby can outweigh that state.", "The rest of the states lies in shells that aren't named, such as most elements' outer s, or in no orbital, as between the atoms. Most metals' empty p shells aren't projected on, so their neighbours' counts and shares take in part of that weight.", "The empty d shell of Sr is projected on for the shares, and not for the counts.", "The d shell of Sr is wide enough to take in part of the neighbours' states, so its weight in the filled states can be too high.", "These states are calculated without spin–orbit coupling, which would split Ta 5d.", "The remaining notes are on the crystal's structure and ground state.", "The gap in r²SCAN is typically 20 to 30% too narrow, by our tests."], "structure": {"cell": {"a": 9.302, "b": 16.073, "c": 7.355, "beta": 90.25}, "sites": [["Na", "4a", 0, 0.0329, 0], ["Na", "4a", 0.0118, 0.3608, 0.3367], ["Na", "4a", 0.2286, 0.4312, 0.8167], ["Na", "4a", 0.2874, 0.0708, 0.3452], ["Na", "4a", 0.3035, 0.2682, 0.5015], ["Sr", "4a", 0.2082, 0.2351, 0.0067], ["Ta", "4a", 0.009, 0.1647, 0.6126], ["P", "4a", 0.0038, 0.1685, 0.2885], ["P", "4a", 0.0042, 0.3068, 0.7177], ["P", "4a", 0.2182, 0.0962, 0.723], ["P", "4a", 0.2939, 0.4028, 0.2091]], "relaxed_in": "r²SCAN", "starting_structure": "a calculated one from the Materials Project"}, "values": {"filled_shells": {"Ta 5d": {"electrons_per_atom": 3.9, "centre_eV": null, "lower_mark_eV": null, "upper_mark_eV": -1.4}, "P 3p": {"electrons_per_atom": 4.4, "centre_eV": -1.38, "lower_mark_eV": -2.6, "upper_mark_eV": -0.2}}, "shares_within_0.3_eV_of_the_valence_band_top_percent": {"P 3p": 90, "Sr 4d": 4, "Ta 5d": 1, "the rest": 4}, "shares_within_0.3_eV_of_the_conduction_band_bottom_percent": {"Sr 4d": 35, "Ta 5d": 32, "P 3p": 13, "the rest": 19}, "shares_of_the_highest_filled_state_percent": {"P 3p": 93, "Sr 4d": 2, "Ta 5d": 1, "the rest": 3}, "shares_of_the_lowest_empty_state_percent": {"Sr 4d": 42, "Ta 5d": 27, "P 3p": 12, "the rest": 19}}, "ground_state": {"method": "r²SCAN", "program": "our DFT code", "energy_above_hull_meV_per_atom": 0, "magnetic_order": "none"}, "notes_on_the_results": {"notes": ["Part of Ta 5d lies far down, among the s bands, which pull its lower mark down to −6.2 eV, and can pull its centre too, which comes out at −2.11 eV, so neither is given as a value."]}, "run_times": {"this_property": ["Our DFT code, r²SCAN single point with density of states, 2 runs (22 atoms, 36 k-points, 392-point k-mesh for the density of states): 3.0 min each on 16 vCPUs (Intel Xeon).", "Of these, the runs added for the analysis of the shells (methods run: r²SCAN) used 47 vCPU-minutes.", "Of these, the runs added for the analysis of the band edges (methods run: r²SCAN) used 49 vCPU-minutes.", "A calculation may also rest on runs that weren't added for it."]}}